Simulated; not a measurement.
{"formula": "Ni3Ir2Zn", "space_group": "P-1", "property": "magnetic ground state among collinear orders", "method": {"name": "r²SCAN", "program": "dft", "known_error": "On metals of V to Ni other than oxides and halides in our tests, it told rightly whether a magnet has a net moment or is an antiferromagnet in 82 of 96, made strong magnets' net moments 14% too large on average, and gave moments to 13 of 22 that have no magnetic order. Its competing phases and elements may have used any of our builds. Put on one zero, their energies agreed within 0.13 meV per atom in nine of ten, but about one magnetic run in fifty ended in another state."}, "notes": ["The moments are spins alone, and a site's is that within a sphere whose radius is about 0.4 of its atom's shortest bond.", "A label such as Ni1 counts that element's sites, in the structure's order.", "The values with spin–orbit coupling rest on a further run, with no atom moved and the spins started along c. All the others leave it out.", "Moments that are too large can reverse the polarisation's sign, as they do in iron.", "In our tests r²SCAN made most magnetic metals' net moments too large, a few by over half. A weak moment can be several times too large, and even a large one may not be real."], "caution": "Some of these results are doubtful; see the notes after them.", "values": {"magnetic_order": "ferromagnetic", "kind_of_order_is_decided_in_this_method": true, "net_moment_μB_per_formula_unit": 2.62, "magnetisation_T": 0.41, "site_moments_μB": {"Ni1": 0.44, "Ni2": 0.68, "Ni3": 0.78, "Ir1": 0.48, "Ir2": 0.39}, "spin_polarisation_at_fermi_level_percent": -27, "with_spin_orbit": {"sizes_of_spin_moments_μB": {"Ni": {"from": 0.41, "to": 0.72}, "Ir": 0.37}, "net_spin_moment_μB_per_formula_unit": 2.38}, "without_it_on_the_same_k_points": {"sizes_of_spin_moments_μB": {"Ni": {"from": 0.44, "to": 0.77}, "Ir": 0.42}, "net_spin_moment_μB_per_formula_unit": 2.58}, "list_of_orders": [{"order": "parallel spins", "energy_meV_per_magnetic_atom": 0}, {"order": "spins opposed in all of the Ir1–Ni3 pairs at 2.54 Å, none of the Ni1–Ni2 pairs at 2.56 Å, none of the Ni2–Ni2 pairs at 2.57 Å, none of the Ni2–Ni3 pairs at 2.60 Å and none of the Ir1–Ir1 pairs at 2.62 Å (0.3 to 0.6 μB on Ni and 0.2 μB on only half of the Ir)", "energy_meV_per_magnetic_atom": 14.7}, {"order": "spins opposed in none of the Ir1–Ni3 pairs at 2.54 Å, all of the Ni1–Ni2 pairs at 2.56 Å, all of the Ni2–Ni2 pairs at 2.57 Å, all of the Ni2–Ni3 pairs at 2.60 Å and all of the Ir1–Ir1 pairs at 2.62 Å (0.2 to 0.7 μB on Ni and 0.2 μB on only half of the Ir)", "energy_meV_per_magnetic_atom": 16.0}]}, "structure": {"cell": {"a": 4.502, "b": 5.173, "c": 6.851, "alpha": 100.13, "beta": 95.74, "gamma": 107.47}, "sites": [["Ni", "2i", 0.2436, 0.3713, 0.2475], ["Ni", "2i", 0.2495, 0.0413, 0.9176], ["Ni", "2i", 0.2524, 0.7129, 0.5845], ["Ir", "2i", 0.2461, 0.2194, 0.5795], ["Ir", "2i", 0.2508, 0.5441, 0.9158], ["Zn", "2i", 0.2624, 0.887, 0.2484]], "relaxed_in": "r²SCAN", "starting_structure": "a calculated one from the Alexandria database"}, "ground_state": {"method": "r²SCAN", "program": "dft", "energy_above_hull_meV_per_atom": 58}, "notes_on_the_results": {"notes": ["By their coarse meshes of k-points, the list's energies can be several meV off.", "The polarisation is averaged over about 0.1 eV, and is negative since it favours the minority spin.", "This is the lowest state found from 44 collinear starts. The list's distances and energies, per magnetic atom, are from rougher runs with fewer k-points, on the structure relaxed from parallel spins. With the two compared states relaxed and with the full k-points, the best other state lies 11.7 meV per magnetic atom higher. The list leaves out further states, from +16.3 up. The atoms that count as magnetic here are all of the Ni and half of the Ir."]}}